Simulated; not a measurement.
{"formula": "Li2ZnN2H2", "space_group": "Pbcn", "property": "relaxed structure and formation energy", "method": {"name": "r²SCAN", "program": "dft", "known_error": "On compounds other than oxides and halides in our tests, it missed measured formation enthalpies by 0.06 eV per atom and volumes by 1.6% on average. Its competing phases and elements may have used any of our builds. Put on one zero, their energies agreed within 0.13 meV per atom in nine of ten, but about one magnetic run in fifty ended in another state."}, "notes": ["A learned potential took the relaxation's first steps, and DFT finished it. No distortion of lower symmetry was looked for, except any that an order of spins or orbitals brings, so the crystal may be unstable against one.", "The hull is built from a list of measured and predicted phases of these elements, in the same method. Most of those were relaxed by a learned potential and then loosely by DFT, which in a few left the potential's cell as it was.", "The formation energy leaves out zero-point energy, which matters with so much hydrogen, and in our tests those of compounds rich in N–H bonds lay 0.06 to 0.19 eV per atom below their measured enthalpies.", "A label such as Li1 counts that element's sites, in the structure's order.", "The formation energy is relative to bcc Li, hcp Zn, N₂ molecules and H₂ molecules.", "Our list of phases has no other structure of this formula, so none was compared.", "The gap in r²SCAN is typically 20 to 30% too narrow, by our tests."], "values": {"formation_energy_eV_per_atom": -0.496, "energy_above_hull_meV_per_atom": 0, "cohesive_energy_eV_per_atom": 3.19, "band_gap_eV": 2.27, "gap_is_direct": true, "least_direct_gap_eV": 2.27, "density_g_per_cm3": 3.06, "volume_Å3_per_atom": 8.48, "magnetic_order": "none", "dimensions_of_bonding": 3, "is_polar": false, "nearest_neighbours_Å": {"N–H": 1.02, "Li–N": 1.99, "Zn–N": 2.04}, "neighbours": {"Li1": "4 N (2 at 2.10 and 2 at 2.20 Å), 3 Li (1 at 2.33 and 2 at 2.52 Å) and 1 Zn at 2.57 Å [LiN₄ tetrahedron, angles 103 to 116°]", "Li2": "4 N (2 at 1.99 and 2 at 2.14 Å), 1 Li at 2.33 Å and 4 Zn (2 at 2.47 and 2 at 2.52 Å) [LiN₄ tetrahedron, angles 105 to 120°]", "Zn": "4 N (2 at 2.04 and 2 at 2.10 Å) and 5 Li (2 at 2.47, 2 at 2.52 and 1 at 2.57 Å) [ZnN₄ tetrahedron, angles 104 to 125°]", "N": "1 H at 1.02 Å, 4 Li at 1.99 to 2.20 Å and 2 Zn at 2.04 and 2.10 Å", "H": "1 N at 1.02 Å, facing 1 N at 2.83 Å (N–H···N 148°, beyond van der Waals contact)"}, "shortest_distances_of_other_pairs_Å": {"Zn–Zn": 3.54}, "lowest_mixture_of_other_formulas": [{"formula": "LiNH2", "space_group": "I-4", "share_of_atoms": 0.571, "formation_energy_eV_per_atom": -0.563, "structure_is_from": "the Materials Project"}, {"formula": "LiZnN", "space_group": "F-43m", "share_of_atoms": 0.429, "formation_energy_eV_per_atom": -0.389, "structure_is_from": "the Materials Project"}], "energy_above_that_mixture_meV_per_atom": -8}, "structure": {"cell": {"a": 4.942, "b": 9.539, "c": 5.039}, "sites": [["Li", "4c", 0, 0.0058, 0.25], ["Li", "4c", 0, 0.25, 0.25], ["Zn", "4c", 0, 0.7366, 0.25], ["N", "8d", 0.2314, 0.1377, 0.0049], ["H", "8d", 0.1546, 0.4413, 0.4247]], "relaxed_in": "r²SCAN", "before_relaxation": {"source": "a guess, made by putting other elements into another crystal's structure, and relaxing or resizing it with learned potentials", "space_group": "Pbcn", "cell": {"a": 4.961, "b": 9.597, "c": 5.077}, "sites": [["Li", "4c", 0, 0.0067, 0.25], ["Li", "4c", 0, 0.2513, 0.25], ["Zn", "4c", 0, 0.7381, 0.25], ["N", "8d", 0.23, 0.1384, 0.0066], ["H", "8d", 0.1564, 0.4411, 0.4303]]}}, "notes_on_the_results": {"notes": ["Through its 4 N, Li1 shares edges with 3 Li and 1 Zn, and corners with 6 Li (Li–N–Li 107 to 173°) and 6 Zn. Through its 4 N, Li2 shares edges with 1 Li and 4 Zn, and corners with 10 Li (Li–N–Li 107 to 173°). Through its 4 N, Zn shares edges with 5 Li, and corners with 6 Li and 4 Zn (Zn–N–Zn 117°).", "The relaxed crystal is itself among the listed phases, one built by analogy with a form of Li₂MgN₂H₂.", "No moments survive from a start with parallel spins.", "The band gap is direct, at Γ."]}, "run_times": {"relaxation_and_ground_state": ["The learned potential PET-MAD, first guess at the structure, which DFT may not use (28 atoms): 9 s on 4 vCPUs (Intel Xeon).", "r²SCAN single point (28 atoms, 48 k-points, spin-polarised): 25 s on 4 vCPUs (Intel Xeon).", "r²SCAN single point (28 atoms, 180 k-points): 8 s on 16 vCPUs (Intel Xeon).", "r²SCAN relaxation (28 atoms, 48 k-points, 7 steps): 7 s on 16 vCPUs (Intel Xeon).", "r²SCAN single point with band energies (28 atoms, 48 k-points, bands at 70 k-points): 4 s on 16 vCPUs (AMD EPYC).", "r²SCAN single point with band energies (28 atoms, 48 k-points, bands at 4 k-points): 13 s on 4 vCPUs (Intel Xeon).", "Together these used 8.2 vCPU-minutes."]}}